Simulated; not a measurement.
{"material": "amorphous Hf₆₃Y₂₇Si₁₀ oxide", "nominal_atomic_percent": {"Hf": 21.99, "O": 65.1, "Si": 3.49, "Y": 9.42}, "how_its_cells_were_made": "The learned potential PET-MAD-S 1.6 cooled 6 melts of about 100 atoms (starting temperature 4200 to 4500 K) at 93 to 98 K/ps, with its pressure corrected to DFT's, to 45% of their starting temperature, and then to 300 K in a few ps. VASP, in r²SCAN+rVV10 without spin, then relaxed each glass's atoms and volume at 0 K. Springs kept the hot anions from pairing. So fast a quench leaves more disorder than a real glass has, and the composition may really crystallise or unmix.", "cell": "Number 4 of 6. One cell's values scatter about the glass's.", "atoms_in_the_cell": {"Hf": 22, "O": 67, "Si": 4, "Y": 10}, "structure": {"method": "A learned potential's quench, last relaxed in r²SCAN+rVV10 by our DFT code.", "cubic_cell_side_angstrom": 10.973, "positions_angstrom": {"Hf": [[7.94, 4.93, 7.45], [8.77, 2.67, 4.72], [5.47, 3.55, 5.36], [6.57, 1.71, 1.67], [9.35, 8.33, 7.09], [5.2, 9.74, 1.45], [4.18, 0.93, 10.4], [0.2, 2.54, 7.99], [3.01, 1.05, 6.99], [2.12, 7.72, 8.11], [4.62, 5.74, 7.74], [3.83, 3.62, 2.52], [4.06, 4.08, 10.37], [9.8, 0.97, 2.13], [9.14, 6.79, 10.53], [1.12, 2.56, 0.52], [8.73, 8.32, 2.39], [3.97, 6.9, 2.33], [0.1, 5.77, 6.41], [6.14, 2.06, 8.04], [2.73, 5.63, 4.94], [8.8, 0.61, 7.38]], "O": [[1.31, 9.25, 9.52], [0.75, 4.7, 4.75], [2.05, 9.69, 7.13], [10.24, 4.25, 7.3], [1.42, 0.79, 8.41], [10.05, 1.83, 6.31], [9.13, 6.41, 6.35], [1.86, 2.64, 6.77], [7.25, 3.36, 0.77], [7.12, 9.11, 1.34], [5.74, 0.09, 2.87], [9.79, 1.31, 8.99], [7.98, 2.84, 8.16], [5.95, 0.26, 0.21], [6.61, 6.57, 7.21], [3.76, 7.3, 4.44], [3.45, 3.56, 4.57], [3.41, 10.37, 0.42], [4.56, 2.25, 1.17], [5.1, 5.98, 9.72], [1.28, 7.31, 5.07], [2.25, 6.58, 9.68], [9.28, 10.2, 2.94], [5.3, 9.48, 5.52], [4.1, 7.78, 7.63], [3.55, 4.3, 8.54], [9.64, 8.69, 0.53], [0.17, 7.39, 7.67], [5.78, 3.28, 3.32], [2.08, 7.24, 1.18], [2.77, 2.3, 10.3], [4.79, 1.99, 6.45], [2.03, 2.69, 2.38], [7.15, 6.61, 0.09], [8.67, 5.17, 9.36], [7.89, 9.71, 6.68], [5.78, 6.45, 3.11], [2.65, 0.58, 5.14], [0.53, 0.61, 1.02], [2.19, 4.58, 0.39], [2.75, 5.39, 2.93], [4.83, 7.76, 0.67], [7.49, 4.06, 5.56], [4.42, 0.32, 8.42], [10.97, 5.99, 0.17], [6.11, 8.64, 9.67], [4.68, 5.01, 1.24], [10.47, 1.97, 3.74], [7.48, 1.33, 5.87], [8.83, 4.27, 3.43], [7.13, 0.29, 8.6], [5.95, 4.09, 7.49], [7.97, 1.56, 3.23], [4.7, 5.39, 5.68], [10.44, 7.38, 3.22], [0.22, 3.29, 9.8], [10.36, 10.11, 7.76], [10.27, 8.94, 5.37], [5.37, 2.6, 9.74], [3.76, 8.99, 2.63], [7.56, 8.36, 4.04], [8.76, 8.16, 9.06], [8.4, 0.98, 0.65], [10.29, 3.09, 1.27], [8.87, 6.3, 1.66], [1.19, 9.38, 3.4], [2.24, 5.91, 6.95]], "Si": [[5.82, 7.25, 10.46], [0.27, 8.33, 4.26], [0.94, 10.22, 8.27], [1.6, 6.11, 0.1]], "Y": [[1.43, 2.4, 4.55], [1.5, 9.46, 1.06], [5.78, 9.49, 7.71], [7.07, 5.08, 2.04], [8.94, 3.0, 10.31], [7.21, 10.5, 4.45], [10.53, 5.14, 2.56], [7.99, 9.98, 10.48], [3.1, 9.4, 4.7], [5.98, 7.31, 5.09]]}}, "density": {"method": "The volume that VASP's r²SCAN+rVV10 gave after the learned potential's quench.", "known_error": "It was 4% from the measured density (root mean square) in 45 oxide glasses and dense films.", "g_per_cm3": 7.54}, "thermal_conductivity": {"method": "Calculated by the harmonic theory of Allen and Feldman, in r²SCAN+rVV10 without spin, by our plane-wave PAW DFT code. That relaxed the cell's atoms again at its volume, to 0.003 eV/Å, and found its force constants by perturbation theory, at 500 eV and Γ. They were interpolated to 4×4×4 wavevectors, with the long-ranged forces of the Born charges. A mode's diffusivity sums its couplings to the others by the heat flux, and we gave that sum's delta function a Gaussian's standard deviation of 1.1 meV, which is four spacings of the lower half of the modes. The modes have Bose–Einstein statistics, and the structure is frozen at every temperature. Anharmonicity, the long free paths of sound waves, any electrons' heat and a film's interfaces are left out.", "known_error": "It usually reads low, and it failed its check on films. For about 55 bulk oxide glasses at room temperature, it gave a median 0.8 of the measured value, and 0.65 to 1.1 for eight in ten. About a quarter of those were measured as diffusivities, which we multiplied by our own heat capacities. For 19 oxide and nitride films the median was 0.8 too, but that range was 0.5 to 1.6, and it predicted the changes between one laboratory's films no better than assuming none. In–Zn and In–Ga–Zn oxides read 0.45 to 0.75, and no oxide of Hf or Zr could be checked. Other temperatures are nearly unchecked, and the cold values can be much lower still, as Si₃N₄'s was at 100 K.", "cautions": ["Some of these results are doubtful; see the notes after them."], "at_300_k_w_per_m_k": 0.76, "along_x_y_and_z_at_300_k_w_per_m_k": [0.772, 0.738, 0.769], "by_temperature_w_per_m_k": {"100 K": 0.382, "150 K": 0.525, "200 K": 0.631, "250 K": 0.706, "300 K": 0.76, "400 K": 0.826, "500 K": 0.862, "600 K": 0.884}, "notes_on_the_results": {"cautions": ["In this cell, some interpolated modes away from Γ are imaginary, and are left out."]}}, "dielectric_response": {"method": "Perturbation theory in r²SCAN+rVV10 by our DFT code, on a shifted 2×2×2 mesh, with the ions' part from the harmonic modes at Γ. One soft mode can dominate that part in a cell.", "known_error": "These weren't themselves checked against measurements. In 356 oxide cells both constants were a median 2% above those of a method in VASP, whose static constant erred by about 25% against measured oxides. That one was 1.6 to 1.8 times too high for five of nine films with much La or Zr, and only 0.4 to 0.6 of the four highest measured constants, those of Nb₂O₅, SrTa₂O₆, LaLuO₃ and a bismuth borate.", "electronic_dielectric_constant": 3.98, "static_dielectric_constant": 22.6, "mean_born_charges_e": {"Hf": 4.82, "O": -2.37, "Si": 3.49, "Y": 3.91}}, "run_times": ["r²SCAN+rVV10 relaxation, perturbation theory with a field and Allen–Feldman sums in our DFT code (103 atoms): 543 s on 16 vCPUs (AMD EPYC)."]}